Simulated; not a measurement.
{"formula": "Bi2Se2S", "space_group": "Pnma", "property": "point defect", "of": {"defect": "Ni on Bi's site", "site": ["Bi", "4c", 0.0131, 0.25, 0.1656]}, "method": {"name": "HSE06 supercell at one k-point, with the atoms held where r²SCAN+rVV10 left them after a search in PBEsol, and corrected for its size", "program": "VASP 6.6.1, with our DFT code for the band gap and the permittivities, and pydefect 0.10.1 for the correction", "known_error": "Twelve levels of V to Ni in five semiconductors, none an oxide or halide, lay 0.2 eV too near the valence band on average and up to 0.75."}, "notes": ["Charges from +3 to −3 were calculated, in a supercell of 60 atoms whose images lie 11.4 Å apart. There, at one mean-value k-point, away from Γ, VASP relaxed 39 defect structures with PBEsol, and then, with r²SCAN+rVV10, the best at each charge that the defect held. A relaxation stops, often at its first step in the second functional, once it is predicted to gain under 4 meV more in the first or 8 meV in the second, and that gain is counted. One that runs out of steps may have up to 50 meV left. The size correction (after Kumagai and Oba) uses a static permittivity of 21 to 110 by axis. Of two sites it is on the one that is lowest at a charge of −1, by 1.07 eV in PBEsol. Its other charges were started only there, and on another site its levels may differ.", "The remaining notes are on the crystal's structure and ground state.", "Without spin–orbit coupling, the gap in r²SCAN+rVV10 of a compound of Pb, Bi or Po can be far wider than the real one, as it is in PbTe and Bi₂Te₃.", "With spin–orbit coupling a gap in r²SCAN+rVV10 is usually too narrow, so it needn't be nearer the real one than the gap without."], "caution": "Some of these results are doubtful; see the notes after them.", "values": {"host_band_gap_eV": 1.54, "stable_charges": [3, -1, -2], "further_charges_may_be_stable": true, "transition_levels": [{"charges": "+3/-1", "above_valence_band_eV": 0.76, "below_conduction_band_eV": 0.77}, {"charges": "-1/-2", "above_valence_band_eV": 0.93, "below_conduction_band_eV": 0.61}]}, "structure": {"cell": {"a": 11.651, "b": 4.084, "c": 11.366}, "sites": [["Bi", "4c", 0.0131, 0.25, 0.1656], ["Bi", "4c", 0.3387, 0.25, 0.9627], ["Se", "4c", 0.0526, 0.25, 0.6337], ["Se", "4c", 0.2217, 0.25, 0.2994], ["S", "4c", 0.3815, 0.25, 0.5546]], "relaxed_in": "r²SCAN+rVV10", "starting_structure": "a calculated one from the Materials Project"}, "ground_state": {"method": "r²SCAN+rVV10", "program": "our DFT code", "energy_above_hull_meV_per_atom": 9, "magnetic_order": "none"}, "notes_on_the_results": {"notes": ["VASP then ran HSE06 on eight of the defect's structures and on the perfect cell, with the atoms held. Those are the states that were stable in r²SCAN or might become so, with any other spin that lay lowest in PBEsol but that neither of the two could hold, and the hybrid hasn't tested any other charge. The valence-band top is the perfect cell's highest level, moved by r²SCAN's step from its k-point to the true top, and the gap of 1.5 eV is HSE06's by our DFT code. These values leave out spin–orbit coupling, which narrows the ground state's gap by 0.47 eV.", "As the Fermi level rises through the gap, the defect's charge goes from +3 to −1, then −2. (+3/−1) lies 0.76 eV above the valence-band top and 0.77 eV below the conduction-band bottom. It takes more than one electron at once (negative U), and there the charge +2 lies 0.35 eV higher, +1 lies 0.37 eV higher and 0 lies 0.51 eV higher. (−1/−2) lies 0.93 eV above the valence-band top and 0.61 eV below the conduction-band bottom.", "Counting from the valence-band top, the study from r²SCAN+rVV10's energies, in the same gap, has (+3/−1) at 0.57 eV; (−1/−2) at 1.08 eV.", "At a charge of −1, it has 3 S at 2.20 Å and 1 Se at 2.41 Å, where Bi had 3 S at 2.70 to 2.93 Å and 4 Se at 2.87 to 3.42 Å (of which 3 Se are now 4.07 to 4.47 Å away), and lies 1.3 Å off the site, and one S atom has moved 0.8 Å towards the defect's site. At a charge of −2, with one unpaired electron and 86% of the atoms' spin on one Ni, it has 3 S at 2.28 to 2.34 Å and 1 Se at 2.52 Å, where Bi had 3 S at 2.70 to 2.93 Å and 4 Se at 2.87 to 3.42 Å (of which 3 Se are now 4.16 to 4.60 Å away), and lies 1.3 Å off the site, and one S atom has moved 0.7 Å towards the defect's site. At a charge of +3, with two unpaired electrons and 83% of the atoms' spin on one Ni, it has 2 S at 2.25 to 2.58 Å and 3 Se at 2.45 to 2.54 Å, where Bi had 3 S at 2.70 to 2.93 Å and 4 Se at 2.87 to 3.42 Å (of which 1 Se is now 3.72 Å away and 1 S is now 3.41 Å away), and lies 1.0 Å off the site, and one S atom has moved 2.5 Å towards the defect's site, and two S have formed a bond of 2.06 Å.", "At a charge of +2, HSE06 leaves a force of 1.1 eV/Å, net of any in the perfect cell, on an atom of a localised state that misses being stable by 0.35 eV, so that state might gain up to some tenths of an eV by relaxing.", "Where Ni has a partly filled d or f shell, its levels are less sure, since its structures and spins come from semilocal functionals, and a hybrid too can misplace such a shell. Not every starting structure settled in the search for a distortion that traps a hole at a charge of −3, so a lower state at a charge of −2 may have been missed.", "No charge more positive than +3 was calculated, though it may reach one, so a level may be missing. Only the nearest neighbours are listed, so longer bonds may be left out.", "The remaining notes are on the crystal's structure and ground state.", "The crystal lies 9 meV per atom above another structure of this formula, one built by analogy with a form of Bi₂Te₂S, in space group R-3m.", "The ground state's band edges weren't searched for again with spin–orbit coupling, so its gap with that may be too wide."]}, "run_times": {"this_property": ["Our DFT code, r²SCAN single point, 2 runs (20 atoms): 18 s (20 k-points) and 24 s (84 k-points) on 4 vCPUs.", "Our DFT code, r²SCAN single point with band energies, 3 runs (20 atoms, 20 k-points): from 26 s (bands at 24 k-points) to 33 s (bands at 18 k-points) on 4 vCPUs (Intel Xeon), summing to 91 s.", "Our DFT code, HSE06 single point with band energies (20 atoms, 32 k-points, bands at 4 k-points): 3.4 min on 32 vCPUs (AMD EPYC).", "Our DFT code, r²SCAN single point with band energies (20 atoms, 63 k-points, bands at 4 k-points): 36 s on 4 vCPUs (AMD EPYC).", "Our DFT code, r²SCAN DFPT Γ-point phonons, permittivity and Born charges with their ground state (20 atoms, 40 k-points, further k-points of its own for the field's response): 3.8 min on 16 vCPUs (AMD EPYC).", "pydefect, finite-size charge corrections, 55 runs: 2 to 4 s each on 4 vCPUs, summing to 2.5 min.", "Its runs, timed or not, include those on the perfect crystal, and the semilocal search for the defect's structures."]}}